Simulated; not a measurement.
{"formula": "Ni2SbAs", "space_group": "Pbcm", "property": "electric field gradients and quadrupole couplings", "method": {"name": "r²SCAN", "program": "our DFT code", "known_error": "In our tests on 74 crystals, 83 quadrupole couplings of various elements lay typically 10% from the measured ones, and within 25% four times in five, though small ones can be far off."}, "notes": ["The gradients are for atoms at rest. Vzz is the tensor's principal value of largest size. A coupling is the size of eQVzz/h, for the isotope's tabulated quadrupole moment Q (Stone, IAEA, INDC(NDS)-0833, 2021). A site's number counts its element's sites in the structure's order.", "Spin–orbit coupling is left out, which can move the gradients at and beside Sb. In our tests it moved some heavy elements' by next to nothing, and Bi's in Bi₂Se₃ by over half."], "caution": "Some of these results are doubtful; see the notes after them.", "values": {"sites": {"Ni1": {"Vzz_1e21_V_per_m2": -2.27, "asymmetry": 0.01, "isotope": "61Ni", "quadrupole_coupling_size_MHz": 8.9, "highest_NQR_line_MHz": 4.45}, "Ni2": {"Vzz_1e21_V_per_m2": -2.95, "asymmetry": 0.18, "isotope": "61Ni", "quadrupole_coupling_size_MHz": 11.6, "highest_NQR_line_MHz": 5.81}, "Sb": {"Vzz_1e21_V_per_m2": 9.53, "asymmetry": 0.29, "isotope": "121Sb", "quadrupole_coupling_size_MHz": 125, "highest_NQR_line_MHz": 36.9}, "As": {"Vzz_1e21_V_per_m2": 3.58, "asymmetry": 0.09, "Vzz_axis": "along c", "isotope": "75As", "quadrupole_coupling_size_MHz": 26.9, "highest_NQR_line_MHz": 13.5}}}, "structure": {"cell": {"a": 7.504, "b": 6.556, "c": 5.076}, "sites": [["Ni", "4c", 0.1061, 0.25, 0], ["Ni", "4c", 0.6457, 0.25, 0], ["Sb", "4d", 0.3733, 0.0886, 0.25], ["As", "4d", 0.122, 0.5764, 0.25]], "relaxed_in": "r²SCAN", "starting_structure": "a calculated one from the Alexandria database"}, "ground_state": {"method": "r²SCAN", "program": "our DFT code", "energy_above_hull_meV_per_atom": 23, "magnetic_order": "none"}, "notes_on_the_results": {"notes": ["By Löwdin's projections, As's p orbital along the axis of Vzz holds 1.20 electrons, and the two across it 1.25 each on average. These counts move charge from anions to cations, so they compare only between sites with like neighbours, and to about 0.03 electron. In our tests an imbalance of under 0.2 electron followed the gradient poorly.", "The gradient at Ni1 and Ni2 is less sure than the known error says. In our repeats of gradients over 0.3 × 10²¹ V/m² that passed our other checks, our DFT code's and VASP's sizes differed by over a quarter at 17 of 48 sites of Ni and 12 of 44 of Ir, against 4% of all others.", "At Ni1, Ni2 and Sb, a coarser mesh of k-points may change the gradient by up to a quarter, or by 0.04 × 10²¹ V/m² where it is small."]}, "run_times": {"this_property": ["Our DFT code, r²SCAN single point with electric field gradients, 2 runs (16 atoms): 11 s (350 k-points) and 20 s (756 k-points) on 16 vCPUs (AMD EPYC).", "Our DFT code, r²SCAN single point (16 atoms, 350 k-points): 39 s on 16 vCPUs (Intel Xeon).", "Together these used 19 vCPU-minutes."]}}